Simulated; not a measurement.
{"formula": "C16H20N4O4", "space_group": "P-1", "property": "effective masses", "method": {"name": "r²SCAN+rVV10 without spin–orbit coupling or phonons, as the bare bands' conductivity masses, averaged over each edge's carriers at 300 K", "program": "The DFT code and BoltzTraP2 26.3.1"}, "notes": ["A carrier's mass is the harmonic mean over directions.", "The distance to the next band is the least at one k-point, among the states within 0.1 eV of the edge.", "Values are capped at 50 mₑ. A heavier mass is only rough, and the interpolation's noise can make it far too light.", "Coordinates of k are in the reciprocal axes of the conventional cell.", "The remaining notes are on the crystal's structure and ground state.", "In a crystal of molecules, the gap in r²SCAN+rVV10 was typically 35 to 45% narrower than by G₀W₀ in our tests."], "caution": "Some of these results are doubtful; see the notes after them.", "values": {"electron_mass_mₑ": 6.0, "electron_masses_by_direction_mₑ": {"along a": 2.1, "at 19° from the normal to the ab plane": 37, "at 21° from b": "over 50"}, "electron_density_of_states_mass_mₑ": 8.8, "effective_density_of_conduction_states_at_300_K_per_cm3": 6.5e+20, "conduction_bottom_at": "near k = (0, 0.33, −0.25)", "distance_to_the_next_conduction_band_eV": 0.94, "hole_mass_mₑ": 4.7, "hole_masses_by_direction_mₑ": {"at 17° from [1−10]": 2.7, "at 21° from [11−1]": 5.0, "at 17° from the normal to the ab plane": 14}, "hole_density_of_states_mass_mₑ": 5.6, "effective_density_of_valence_states_at_300_K_per_cm3": 3.3e+20, "valence_top_at": "near k = (0.01, 0.05, −0.31)", "distance_to_the_next_valence_band_eV": 0.05}, "structure": {"cell": {"a": 6.682, "b": 6.912, "c": 9.575, "alpha": 108.84, "beta": 102.41, "gamma": 98.79}, "sites": [["C", "2i", 0.0248, 0.1528, 0.2211], ["C", "2i", 0.0534, 0.722, 0.3847], ["C", "2i", 0.0944, 0.7854, 0.5427], ["C", "2i", 0.0738, 0.2238, 0.3933], ["C", "2i", 0.2772, 0.2946, 0.4924], ["C", "2i", 0.3136, 0.0432, 0.1274], ["C", "2i", 0.304, 0.3549, 0.6497], ["C", "2i", 0.4529, 0.0747, 0.0314], ["H", "2i", 0.0505, 1.0161, 0.8265], ["H", "2i", 0.0899, 0.766, 0.8189], ["H", "2i", 0.1805, 0.7306, 0.3312], ["H", "2i", 0.2025, 0.4314, 0.9136], ["H", "2i", 0.2561, 0.8436, 0.6158], ["H", "2i", 0.2124, 0.3038, 0.1128], ["H", "2i", 0.2609, 0.6254, 0.0713], ["H", "2i", 0.4132, 0.3027, 0.4481], ["H", "2i", 0.4603, 0.41, 0.731], ["H", "2i", 0.4695, 0.2198, 0.0086], ["O", "2i", 0.2519, 0.4747, 0.0269], ["O", "2i", 0.2972, 0.8927, 0.1713], ["N", "2i", 0.1425, 0.3482, 0.7111], ["N", "2i", 0.2, 0.1878, 0.1596]], "relaxed_in": "r²SCAN+rVV10", "starting_structure": "a measured one from the Crystallography Open Database"}, "ground_state": {"method": "r²SCAN+rVV10", "program": "dft", "energy_above_hull_meV_per_atom": 172, "magnetic_order": "none"}, "notes_on_the_results": {"notes": ["Electrons, whose edge lies at a point near k = (0, 0.33, −0.25): 2.15 mₑ along a, 36.8 at 19° from the normal to the ab plane and 110 at 21° from b, with a harmonic mean of 6.00. Their density-of-states mass, with all bands and valleys, is 8.75 mₑ. At the edge's own wavevector, the next band lies 1.06 eV higher. Among the states within 0.1 eV of the edge, that vertical distance falls to about 0.94 eV.", "HSE06 puts the valence top at zone-boundary point k = (0.5, 0, −0.5), so the holes' masses may differ from these.", "The remaining notes are on the crystal's structure and ground state.", "Its volume ends 6% smaller than in the measured structure from which it began. The calculation leaves out thermal and zero-point expansion."], "on_the_method": {"known_error": "We have no test on crystals of molecules or on bands as narrow as its electrons' and holes', whose masses depend strongly on the functional, and whose real carriers often hop as small polarons."}}, "run_times": {"this_property": ["r²SCAN+rVV10 single point with band energies, 5 runs (44 atoms, 36 k-points): from 10 s (bands at 2 k-points) to 36 s (bands at 320 k-points) on 16 vCPUs (Intel Xeon), summing to 2.1 min.", "BoltzTraP2, band interpolation and Boltzmann transport (44 atoms, 8 bands, 342 irreducible k-points): 4 s on 4 vCPUs (AMD EPYC).", "Together these used 34 vCPU-minutes."]}}